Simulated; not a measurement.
{"title": "NH₃(g) → NH₂* + H*, at neighbouring atoms of two dimers in one row (bare Si and bare Ge) on Si(001)-2×1", "sort": "dissociative adsorption", "process": "epitaxy on Si from the vapour, or its doping, pretreatment or contamination", "equation": "NH₃(g) → NH₂* + H*", "surface": "Si(001)-2×1: rows of dimers, eight to a cell. It is clean. The site is neighbouring atoms of two dimers in one row (Si and Ge), which are bare. In the equation, * marks a group on the surface.", "molecules": ["ammonia"], "series": [{"series": "dissociative adsorption, as the reaction changes (crystal: Si; face: (001)-2×1; cover of the other sites: none; at neighbouring atoms of two dimers in one row (bare Si and bare Ge))", "what_changes": "the reaction", "here": "NH₃(g) → NH₂* + H*"}, {"series": "dissociative adsorption, as the site's atoms change (reaction: NH₃(g) → NH₂* + H*; crystal: Si; face: (001)-2×1; cover of the other sites: none; site: neighbouring atoms of two dimers in one row)", "what_changes": "the site's atoms", "here": "at neighbouring atoms of two dimers in one row (bare Si and bare Ge)"}, {"series": "dissociative adsorption, as the site changes (reaction: NH₃(g) → NH₂* + H*; crystal: Si; face: (001)-2×1; cover of the other sites: none; site's atoms: Si and Ge)", "what_changes": "the site", "here": "at neighbouring atoms of two dimers in one row (bare Si and bare Ge)"}], "method": {"slab": "The slab has 7 atomic layers, and was built at the bulk's r²SCAN+rVV10 lattice constants. Its lowest two layers are held, as is the underside's ending of H. The top's reconstruction and cover were chosen, and weren't tested against others. For this record DFT relaxed all but the 64 held atoms of the slab's 144 (GeSi₁₁₁H₃₂), in a periodic cell of 15.37 by 15.37 Å at 90° (2.36 nm²) that is 25 Å high.", "dft": "Plane-wave PAW DFT in our DFT code, with a cutoff of 510 eV (around which the plane waves fade out), the single k-point (0.25, 0.25), Gaussian smearing of 0.02 eV and a dipole correction. Each gas is one molecule in a box, at the same cutoff. Structures were converged on r²SCAN+rVV10's own forces, to 0.03 eV/Å unless a doubt says otherwise, by our optimiser, in which a learned potential only chooses the next point. Each energy is then a single point with a search for lower electronic states, magnetic ones included. The values in HSE06-D3(BJ), rev-vdW-DF2 and RPBE are such single points on r²SCAN+rVV10's structures, and not those methods' own minima or saddles. RPBE has no dispersion term, so can put a state that dispersion binds, as it does a large adsorbed molecule, far too high.", "search": "Paths were searched with the potential PET-MAD (PET-MAD-S 1.6, learned from r²SCAN without spin), with D3(BJ) added. From 2 choices of reacting atoms it relaxed 97 poses with the bonds half made, tried to climb from 4 of them to saddles, and drove the bonds from 10 other starts, and found 9 paths, repeats included. The choices were of these sorts: NH₂ goes to the Si atom and H to the Ge atom; NH₂ goes to the Ge atom and H to the Si atom. 2 of the lowest paths were then tried in DFT. The record gives one that runs downhill from the gas if there is one, and otherwise the lowest, preferring those without side reactions. Each saddle has a negative curvature in DFT, and was followed down on both sides. A lower path, or another reaction altogether, may exist. Any barrier between the gas and the path's start wasn't searched for in DFT.", "zero_point_terms": "They are harmonic, from the vibrations of 11 atoms at and around the reacting bonds, with all the others held. Each is for r²SCAN+rVV10's own states, and needn't suit a method whose value is between others.", "warnings": "The optimiser's points go through the program's interface for dynamics, which can warn of a trajectory's energy whenever the search jumps to an unrelated structure. A real change of electronic state at a given structure shows against its single point, and is then listed as a doubt."}, "known_errors": ["This sort of step missed our check against measurements. Against 3 measured activation energies of hydrides' and HCl's sticking on Si(001) and Ge(001), with zero-point terms added and the lowest of our mechanisms for each, r²SCAN+rVV10 was off by 0.33 eV on average (98% of their mean size), and too low in each. On the same structures the error was 0.26 eV (77%) in HSE06-D3(BJ), 0.21 eV (62%) in rev-vdW-DF2, 0.19 eV (57%) in RPBE. An apparent activation energy of sticking is only a rough measure of the saddle's energy from the gas.", "In 94 random steps of this kind, a second search with two to four times the tries found a path more than 0.1 eV lower, or one with no barrier, in 6, where barriers averaged 1.0 eV. Six slower ones hadn't ended, and neither search can find a mechanism that wasn't among its routes.", "On our structures, mostly of non-metals, VASP's single points repeated 133 of r²SCAN+rVV10's barriers to 0.008 eV on average (1% of their mean size), and 159 reaction energies to 0.012 eV (1%). A finer k-mesh moved such values by under 0.01 eV on average (under 1%), and by 0.17 eV at most.", "Energies are electronic ones, extrapolated to no smearing, with no zero-point, thermal or entropy terms and no spin–orbit coupling. They hold for this slab and coverage, and the slab's size wasn't varied for this case."], "doubts": ["Some of these results are doubtful; see the notes after them."], "reacting_bonds": {"site_and_mechanism": "NH₂ goes to the Si atom and H to the Ge atom", "bonds_to_form": ["N145–Si11", "H146–Ge15"], "bonds_to_break": ["N145–H146"]}, "outcome": "One saddle was found on the path.", "values": [{"quantity": "barrier", "definition": "The energy of the saddle less that of the adsorbed complex. The path itself starts 0.06 eV above the latter, and no barrier between those two was calculated.", "eV": {"r²SCAN+rVV10": 1.11, "HSE06-D3(BJ)": 1.28, "rev-vdW-DF2": 1.09, "RPBE": 1.15}, "agreement": "The slab's 3 methods with dispersion span 0.19 eV, or 17% of r²SCAN+rVV10's value.", "zero_point_term_to_add_eV": {"r²SCAN+rVV10": -0.2}}, {"quantity": "saddle's energy from the gas", "definition": "The energy of the saddle less that of the reactants apart. It's negative where the saddle lies below the gas's level.", "eV": {"r²SCAN+rVV10": -0.58, "HSE06-D3(BJ)": -0.4, "rev-vdW-DF2": -0.41, "RPBE": 0.05}, "agreement": "The slab's 3 methods with dispersion agree on the sign, and span 0.18 eV, or 31% of r²SCAN+rVV10's value. RPBE, without dispersion, has the opposite sign to r²SCAN+rVV10.", "zero_point_term_to_add_eV": {"r²SCAN+rVV10": -0.05}}, {"quantity": "reverse barrier", "definition": "The energy of the saddle less that of the path's end.", "eV": {"r²SCAN+rVV10": 1.19, "HSE06-D3(BJ)": 1.21, "rev-vdW-DF2": 0.85, "RPBE": 0.94}, "agreement": "The slab's 3 methods with dispersion span 0.36 eV, or 30% of r²SCAN+rVV10's value.", "zero_point_term_to_add_eV": {"r²SCAN+rVV10": -0.03}}, {"quantity": "adsorption energy", "definition": "The energy of the adsorbed complex less that of the reactants apart. It's negative where the gas binds, before it reacts. Only places near the reacting sites were searched.", "eV": {"r²SCAN+rVV10": -1.69, "HSE06-D3(BJ)": -1.68, "rev-vdW-DF2": -1.49, "RPBE": -1.1}, "agreement": "The slab's 3 methods with dispersion agree on the sign, and span 0.20 eV, or 12% of r²SCAN+rVV10's value. RPBE, without dispersion, has the same sign as r²SCAN+rVV10.", "zero_point_term_to_add_eV": {"r²SCAN+rVV10": 0.15}}, {"quantity": "reaction energy", "definition": "The energy of the path's end less that of the reactants apart. It's negative where the step releases energy. The product is the minimum in which this path ends, relaxed again from a start with unpaired spins, and may not be the lowest.", "eV": {"r²SCAN+rVV10": -1.77, "HSE06-D3(BJ)": -1.61, "rev-vdW-DF2": -1.26, "RPBE": -0.88}, "agreement": "The slab's 3 methods with dispersion agree on the sign, and span 0.51 eV, or 29% of r²SCAN+rVV10's value. RPBE, without dispersion, has the same sign as r²SCAN+rVV10.", "zero_point_term_to_add_eV": {"r²SCAN+rVV10": -0.02}}], "rate_constants": {"about": "log₁₀ of rates in s⁻¹ over one saddle at one site, by harmonic transition-state theory. Each takes its method's energies, and r²SCAN+rVV10's quantum vibrations of the atoms that the zero-point terms cover, with those under 50 cm⁻¹ raised to that. The spread is that of the methods with dispersion. It isn't the whole error, since tunnelling, other paths, anharmonic motion and the other atoms' entropy are left out. None is given where a barrier is too low for the theory, or from a molecule that the method binds by under 3kT. They haven't been checked against measurements, and aren't rates of growth or etching.", "tables": [{"of": "From the gas over the saddle. It's for a free site and an ideal gas at 1 Torr, and holds while adsorbed molecules mostly desorb again. None is given where they would mostly fill the site.", "rates": [{"celsius": 600, "log10_per_second": {"r²SCAN+rVV10": null, "HSE06-D3(BJ)": 4.3, "rev-vdW-DF2": 4.4, "RPBE": 1.7}}, {"celsius": 800, "log10_per_second": {"r²SCAN+rVV10": 4.8, "HSE06-D3(BJ)": 3.9, "rev-vdW-DF2": 4.0, "RPBE": 1.8}, "spread_in_decades": 0.9}, {"celsius": 1000, "log10_per_second": {"r²SCAN+rVV10": 4.4, "HSE06-D3(BJ)": 3.7, "rev-vdW-DF2": 3.7, "RPBE": 1.9}, "spread_in_decades": 0.7}]}, {"of": "From the adsorbed complex over the saddle. The molecule can desorb instead, so this doesn't rank gases by how readily they react.", "rates": [{"celsius": 400, "log10_per_second": {"r²SCAN+rVV10": 5.3, "HSE06-D3(BJ)": 4.1, "rev-vdW-DF2": 5.5, "RPBE": 5.0}, "spread_in_decades": 1.4}, {"celsius": 600, "log10_per_second": {"r²SCAN+rVV10": 6.9, "HSE06-D3(BJ)": 6.0, "rev-vdW-DF2": 7.1, "RPBE": 6.7}, "spread_in_decades": 1.1}, {"celsius": 800, "log10_per_second": {"r²SCAN+rVV10": 7.9, "HSE06-D3(BJ)": 7.2, "rev-vdW-DF2": 8.1, "RPBE": 7.8}, "spread_in_decades": 0.9}, {"celsius": 1000, "log10_per_second": {"r²SCAN+rVV10": 8.7, "HSE06-D3(BJ)": 8.0, "rev-vdW-DF2": 8.8, "RPBE": 8.5}, "spread_in_decades": 0.8}]}, {"of": "Backwards from the path's end over the saddle.", "rates": [{"celsius": 400, "log10_per_second": {"r²SCAN+rVV10": 3.5, "HSE06-D3(BJ)": 3.4, "rev-vdW-DF2": 6.1, "RPBE": 5.4}, "spread_in_decades": 2.7}, {"celsius": 600, "log10_per_second": {"r²SCAN+rVV10": 5.5, "HSE06-D3(BJ)": 5.4, "rev-vdW-DF2": 7.5, "RPBE": 6.9}, "spread_in_decades": 2.1}, {"celsius": 800, "log10_per_second": {"r²SCAN+rVV10": 6.7, "HSE06-D3(BJ)": 6.6, "rev-vdW-DF2": 8.3, "RPBE": 7.9}, "spread_in_decades": 1.7}, {"celsius": 1000, "log10_per_second": {"r²SCAN+rVV10": 7.6, "HSE06-D3(BJ)": 7.5, "rev-vdW-DF2": 8.9, "RPBE": 8.6}, "spread_in_decades": 1.4}]}]}, "notes": ["HSE06-D3(BJ)'s values are less sure, since the program warned of the surface before the step, the saddle, the path's end and the adsorbed complex (dispersion reference change)."], "states": {"about": "All of these are r²SCAN+rVV10's, unless a key names another method. An atom's number is its place in the cell, and a bonded neighbour is any atom within about 1.3 times the sum of the covalent radii, which at a saddle can be a mere contact. Energies count from the surface before the step, with any arriving gas far away. An imaginary wavenumber is from DFT's curvature along a direction that the optimiser's model gave, so its size is a lower limit. Stiff vibrations are the harmonic ones above 1300 cm⁻¹, of the atoms around the reacting bonds alone. Bader's charges are left out where their basins were doubtful, and on a slab with covalent bonds between like atoms, where their signs can mislead. Löwdin's are on another scale, and are too positive by the electrons that their orbitals miss, as their mean shows. Atoms' moments are Hirshfeld's. A slab's gap and edges are those of the whole thin slab at its k-points, surface states and underside included, so they aren't the material's own. Those points omit Γ, so they can overstate even the slab's gap, and serve only to compare states. Where a molecule has no bound empty level, its LUMO is a state of its box. The dipole is the whole cell's, and is positive where its positive end is on top.", "in_order": [{"state": "the surface before the step", "is": "a minimum", "bonded_neighbours_Å": {"Si11": "Si27 2.32, Si23 2.33, Si12 2.34", "Ge15": "Si16 2.45, Si27 2.47, Si31 2.47"}, "loewdin_charges_e": {"Si11": 0.24, "Ge15": -0.16, "mean of all atoms": 0.04}, "gap_eV": {"r²SCAN+rVV10": 0.59, "HSE06-D3(BJ)": 0.97}, "band_edges_from_the_vacuum_eV": {"r²SCAN+rVV10": {"highest_filled": -5.33, "lowest_empty": -4.74}, "HSE06-D3(BJ)": {"highest_filled": -5.49, "lowest_empty": -4.53}}, "dipole_e_Å": -0.3}, {"state": "the arriving gas", "is": "a molecule of NH₃", "lengths_Å": {"N145–H146": 1.01}, "stiff_vibrations_per_cm": [1670, 1671, 3473, 3592, 3595], "bonded_neighbours_Å": {"N145": "H146 1.01, H147 1.01, H148 1.01", "H146": "N145 1.01"}, "loewdin_charges_e": {"N145": -0.82, "H146": 0.33, "mean of all atoms": 0.04}, "homo_lumo_gap_eV": {"r²SCAN+rVV10": 6.23, "HSE06-D3(BJ)": 6.76}}, {"state": "the adsorbed complex", "is": "a minimum off the path, the lowest that was found with the gas whole, which may lie at another site", "energy_eV": -1.69, "lengths_Å": {"N145–H146": 1.02, "N145–Si16": 1.95, "H146–Si16": 2.5}, "stiff_vibrations_per_cm": [1320, 1623, 1639, 3373, 3468, 3495], "bonded_neighbours_Å": {"Si16": "N145 1.95, Si32 2.35, Si28 2.35, Ge15 2.49", "N145": "H147 1.02, H146 1.02, H148 1.02, Si16 1.95", "H146": "N145 1.02"}, "loewdin_charges_e": {"Si16": 0.35, "N145": -0.62, "H146": 0.37, "mean of all atoms": 0.04}, "gap_eV": {"r²SCAN+rVV10": 0.64, "HSE06-D3(BJ)": 1.01}, "dipole_e_Å": 0.25, "other_bonds_since_the_reactants": "Si16–N145 formed"}, {"state": "the path's start", "is": "a minimum", "energy_eV": -1.63, "lengths_Å": {"N145–Si11": 1.95, "H146–Ge15": 3.45, "N145–H146": 1.02}}, {"state": "the saddle", "is": "a saddle", "energy_eV": -0.58, "lengths_Å": {"N145–Si11": 1.82, "H146–Ge15": 1.74, "N145–H146": 1.58}, "angles_deg": {"H146–N145–Si11": 103, "N145–H146–Ge15": 146}, "imaginary_wavenumber_per_cm": 1065, "stiff_vibrations_per_cm": [1559, 3461, 3555], "bonded_neighbours_Å": {"Si11": "N145 1.82, Si27 2.35, Si23 2.40, Si12 2.43", "Ge15": "H146 1.74, Si16 2.41, Si27 2.42, Si31 2.44", "N145": "H147 1.01, H148 1.02, Si11 1.82", "H146": "Ge15 1.74"}, "loewdin_charges_e": {"Si11": 0.43, "Ge15": -0.14, "N145": -0.72, "H146": 0.13, "mean of all atoms": 0.04}, "gap_eV": {"r²SCAN+rVV10": 0.52, "HSE06-D3(BJ)": 0.87}, "dipole_e_Å": 0.06}, {"state": "the path's end", "is": "a minimum", "energy_eV": -1.77, "lengths_Å": {"N145–Si11": 1.73, "H146–Ge15": 1.53, "N145–H146": 3.75}, "stiff_vibrations_per_cm": [1571, 2079, 3526, 3620], "bonded_neighbours_Å": {"Si11": "N145 1.73, Si27 2.35, Si23 2.37, Si12 2.41", "Ge15": "H146 1.53, Si31 2.40, Si27 2.40, Si16 2.44", "N145": "H147 1.01, H148 1.01, Si11 1.73", "H146": "Ge15 1.53"}, "loewdin_charges_e": {"Si11": 0.54, "Ge15": 0.06, "N145": -0.85, "H146": -0.01, "mean of all atoms": 0.04}, "moments_muB": {"cell": 0.0, "Si16": -0.57, "Si12": 0.55}, "gap_eV": {"r²SCAN+rVV10": 0.57, "HSE06-D3(BJ)": 0.93}, "dipole_e_Å": -0.07}]}, "structures": {"about": "Positions in Å of the reacting groups and the atoms that hold them, with the vacuum along +z. The slab is periodic in its plane, so two bonded atoms may be printed a cell apart. The minima and saddles are r²SCAN+rVV10's.", "the path's start": "Si11 8.51 7.69 14.77; Si12 10.87 7.69 15.30; Ge15 8.27 11.51 15.38; Si16 10.56 11.52 14.55; Si23 7.82 5.68 13.76; Si27 7.80 9.69 13.77; Si31 7.78 13.34 13.82; N145 7.63 7.67 16.52; H146 7.86 8.52 17.04; H147 7.94 6.86 17.06; H148 6.62 7.62 16.42", "the saddle": "Si11 8.50 7.83 14.94; Si12 10.91 7.73 15.29; Ge15 8.33 11.37 15.14; Si16 10.66 11.49 14.53; Si23 7.80 5.79 13.91; Si27 7.84 9.61 13.55; Si31 7.74 13.36 13.86; N145 7.86 8.53 16.49; H146 8.00 10.09 16.28; H147 8.35 8.26 17.34; H148 6.86 8.42 16.64", "the path's end": "Si11 8.35 7.67 15.03; Si12 10.75 7.69 14.94; Ge15 8.42 11.53 15.03; Si16 10.86 11.55 14.93; Si23 7.81 5.72 13.80; Si27 7.78 9.58 13.78; Si31 7.78 13.45 13.75; N145 7.80 7.82 16.66; H146 7.86 11.57 16.46; H147 8.07 7.12 17.33; H148 6.84 8.10 16.82"}, "notes_on_the_results": {"doubts": ["A further relaxation, which began with an unpaired electron on each lone dangling bond, lowered the path's end by 0.18 eV in r²SCAN+rVV10, and the values use that form. The way to it wasn't calculated, and any other state with two such bonds may be too high by about as much.", "In the adsorbed complex the molecule is bonded to Si16, outside the named site. So a value that counts from or to that complex isn't this site's own."]}, "run_times": ["relaxations with the learned potential PET-MAD and D3(BJ) (144 atoms): 31 s on 8 vCPUs (Intel Xeon).", "r²SCAN+rVV10 relaxation in our DFT code, with the learned potential PET-MAD choosing the steps, 6 runs (144 to 150 atoms): 48 to 300 s each on 16 vCPUs (AMD EPYC, Intel Xeon).", "r²SCAN+rVV10 single point in our DFT code, with a search for lower electronic states, 8 runs (144 to 148 atoms): 133 to 591 s each on 16 vCPUs (AMD EPYC).", "search for the step's paths with the learned potential PET-MAD and D3(BJ) (148 atoms): 3,729 s on 16 vCPUs (AMD EPYC).", "r²SCAN+rVV10 relaxation of a molecule in our DFT code, with the learned potential PET-MAD choosing the steps (4 atoms): 12 s on 8 vCPUs (AMD EPYC).", "r²SCAN+rVV10 single point of a molecule in our DFT code, with a search for lower electronic states (4 atoms): 13 s on 8 vCPUs (AMD EPYC).", "r²SCAN+rVV10 search for saddles and their ends in our DFT code, with the learned potential PET-MAD choosing the steps (148 atoms): 922 s on 16 vCPUs (AMD EPYC).", "rev-vdW-DF2 single point of a molecule in our DFT code, with a search for lower electronic states (4 atoms): 10 s on 8 vCPUs (AMD EPYC).", "RPBE single point of a molecule in our DFT code, with a search for lower electronic states (4 atoms): 6 s on 8 vCPUs (AMD EPYC).", "HSE06-D3(BJ) single point of a molecule in our DFT code, with a search for lower electronic states (4 atoms): 11 s on 8 vCPUs (AMD EPYC).", "rev-vdW-DF2 single point in our DFT code, with a search for lower electronic states (144 atoms): 59 s on 16 vCPUs (AMD EPYC).", "RPBE single point in our DFT code, with a search for lower electronic states (144 atoms): 63 s on 16 vCPUs (Intel Xeon).", "HSE06-D3(BJ) single point in our DFT code, with a search for lower electronic states (144 atoms): 21 s on one H200.", "rev-vdW-DF2 single points on 3 structures in our DFT code, with a search for lower electronic states (148 atoms): 288 s on 16 vCPUs (AMD EPYC).", "RPBE single points on 3 structures in our DFT code, with a search for lower electronic states (148 atoms): 498 s on 16 vCPUs (Intel Xeon).", "HSE06-D3(BJ) single points on 3 structures in our DFT code, with a search for lower electronic states (148 atoms): 2,887 s on 16 vCPUs (AMD EPYC).", "r²SCAN+rVV10 force constants by finite differences in our DFT code, 4 runs (144 to 148 atoms): 428 to 5,971 s each on 16 vCPUs (AMD EPYC, Intel Xeon).", "r²SCAN+rVV10 force constants by finite differences in our DFT code (4 atoms): 40 s on 8 vCPUs (AMD EPYC)."]}